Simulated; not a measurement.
{"material": "amorphous In₅₁Zn₂₈Ga₂₁ oxide", "family": "amorphous oxide semiconductors", "design": {"base": "In", "second": "Ga", "second_percent": 21, "third": "Zn", "third_percent": 28, "fourth": null, "fourth_percent": 0}, "nominal_atomic_percent": {"Ga": 8.9, "In": 21.61, "O": 57.63, "Zn": 11.86}, "method": "One cell of this glass, which learned potentials quenched from the melt and DFT then relaxed. One cell's values scatter about the glass's. Springs kept the hot anions from pairing. So fast a quench leaves more disorder than a real glass has, and the composition may really crystallise or unmix. VASP then calculated the cells in r²SCAN+rVV10 at one k-point, without spin. A cell counts as relaxed if no force is over 0.15 eV/Å. A learned potential proposes how the ions follow a strain or a field, and directions in which it slides are pinned. That can leave one cell's modulus a fifth too high. The moduli are Voigt's averages, an upper bound. Neighbours are counted within 1.32 times the cation's usual distance to its three nearest anions, and their means are over the cations. The mean bond length averages each kind of bond's median. The formation energy is from the elements' crystals and molecules, whose runs had their own cutoff and k-meshes, with no correction. The electrons' responses are plain r²SCAN's. ε∞ is from our DFT code, by perturbation theory on a 3×3×3 mesh, with the cells as VASP had relaxed them. The ions' part of κ is VASP's, with Born charges from a finite field at one k-point. The spectrum is VASP's, of independent electrons on a 3×3×3 mesh, with the empty bands raised by HSE06's shift. Tauc's line is fitted where α is 30,000 to 200,000 per cm, and no gap is given where it ends well below the cells' lowest transitions. The index is at 633 nm, from our DFT code's ε∞, with that spectrum's dispersion.", "check_against_measurements": {"summary": "Against measurements on dense films and bulk glasses of oxides and oxynitrides, this method's mean error, and its root-mean-square error in a change, were: density 1% low and 5% (45 cases); Young's modulus 18% low and 21% (29 cases); index 1% high and 3% (34 cases); dielectric constant κ 3% low and 37% (76 cases); Tauc gap 13% low and 23% (31 cases, and 1 with no value). Over amorphous materials of all sorts, they were 1% high and 2% for 50 bond lengths, and 1% high and 13% for 53 coordination numbers. No formation energy or thermal conductivity was compared. Those cases had ε∞ from VASP's finite field at one k-point, so the index and κ with our DFT code's ε∞ haven't been compared with measurements.", "properties": {"density": {"bar": "met", "least_change_taken_as_resolved": "12%"}, "Young's modulus": {"bar": "missed, with an error in a change of 21% (23% among films), against a bar of 11% and 64% for predicting no change", "least_change_taken_as_resolved": "26%"}, "refractive index": {"bar": "missed, with an error in a change of 4.1% among films, against a bar of 3.5% and 19% for predicting no change", "least_change_taken_as_resolved": "7%"}, "dielectric constant κ": {"bar": "missed, with an error in a change of 37% (45% among films), against a bar of 15% and 90% for predicting no change", "least_change_taken_as_resolved": "57%"}, "mean bond length": {"bar": "missed, with an error in a change of 2.7% among films, against a bar of 2% and 22% for predicting no change", "least_change_taken_as_resolved": "4%"}, "mean coordination number": {"bar": "missed, with an error in a change of 13% (15% among films), against a bar of 10% and 69% for predicting no change", "least_change_taken_as_resolved": "17%"}}}, "atoms_in_the_cell": {"Ga": 9, "In": 21, "O": 57, "Zn": 12}, "density_g_per_cm3": 6.462, "youngs_modulus_gpa": 121.287, "mean_coordination": 5.167, "mean_bond_length_angstrom": 2.082, "formation_energy_ev_per_atom": -1.79, "static_dielectric_constant": 15.281, "refractive_index": 2.17, "bulk_modulus_gpa": 129.912, "shear_modulus_gpa": 45.108, "electronic_dielectric_constant": 4.413, "hse06_gap_between_levels_at_gamma_ev": 2.187, "failures": [], "structure_from_the_learned_potential": {"cubic_cell_side_angstrom": 10.695, "positions_angstrom": {"Ga": [[2.846, 3.527, 6.039], [10.542, 7.27, 7.826], [6.304, 9.439, 6.294], [3.771, 0.344, 0.957], [2.205, 1.844, 3.726], [9.668, 1.443, 4.092], [0.482, 9.405, 5.249], [2.237, 5.019, 2.043], [8.412, 9.173, 3.431]], "In": [[0.985, 10.07, 2.107], [7.437, 7.528, 9.358], [7.466, 3.349, 0.598], [4.892, 5.572, 10.254], [3.66, 9.071, 4.201], [8.386, 0.312, 0.974], [3.106, 8.765, 7.614], [4.93, 5.919, 4.013], [8.217, 7.066, 5.583], [6.137, 0.192, 8.988], [9.59, 2.379, 9.286], [10.29, 4.181, 5.962], [2.073, 6.366, 5.412], [4.726, 1.271, 6.157], [4.339, 2.647, 9.116], [0.842, 2.569, 1.034], [2.528, 7.761, 10.636], [5.681, 8.555, 1.31], [1.147, 1.195, 6.826], [1.825, 4.981, 8.892], [5.145, 6.305, 7.156]], "O": [[6.488, 5.647, 8.686], [0.493, 6.408, 9.514], [6.682, 5.596, 5.332], [6.753, 7.827, 7.209], [10.191, 0.452, 5.593], [1.934, 0.739, 0.651], [10.526, 0.691, 8.391], [5.393, 3.563, 0.187], [9.484, 2.195, 0.775], [1.221, 2.645, 5.247], [4.839, 10.088, 7.42], [10.259, 9.426, 3.53], [7.548, 8.971, 4.991], [0.456, 1.499, 2.929], [0.937, 7.983, 1.42], [2.653, 0.037, 3.255], [9.996, 8.416, 6.294], [8.806, 6.872, 0.27], [3.894, 5.078, 5.871], [3.722, 9.186, 1.05], [6.203, 6.649, 0.711], [8.253, 0.65, 3.162], [7.522, 1.435, 10.113], [4.056, 7.266, 9.013], [3.696, 2.407, 4.711], [10.211, 10.135, 0.489], [1.434, 4.541, 6.882], [7.514, 10.665, 7.264], [4.335, 0.809, 9.96], [5.064, 7.854, 3.225], [1.608, 7.189, 7.252], [5.256, 10.353, 4.868], [0.881, 3.238, 9.705], [7.553, 9.283, 1.835], [1.651, 8.192, 4.321], [9.155, 3.228, 4.434], [8.771, 7.192, 3.39], [5.852, 2.089, 7.79], [0.429, 4.7, 1.597], [2.926, 5.72, 0.471], [5.589, 4.268, 3.023], [9.341, 5.889, 7.05], [6.555, 9.231, 10.122], [6.555, 2.118, 5.07], [1.864, 9.145, 9.258], [3.819, 4.561, 8.696], [0.158, 5.638, 4.437], [5.131, 1.089, 2.018], [8.7, 4.239, 9.843], [3.025, 2.128, 7.358], [1.993, 10.089, 6.223], [2.862, 5.833, 3.495], [8.118, 4.487, 2.218], [4.02, 7.724, 5.907], [2.623, 3.126, 2.199], [8.949, 3.08, 7.334], [9.386, 8.415, 8.821]], "Zn": [[7.789, 6.385, 1.868], [9.842, 4.558, 3.085], [10.036, 5.366, 0.032], [8.051, 4.733, 8.065], [10.118, 8.238, 0.047], [0.136, 7.321, 3.19], [4.649, 2.978, 2.068], [0.916, 10.647, 9.824], [9.271, 9.918, 7.457], [7.074, 3.839, 4.216], [7.576, 1.884, 6.681], [6.277, 0.822, 3.602]]}}, "structure_relaxed_by_dft": {"cubic_cell_side_angstrom": 10.676, "positions_angstrom": {"Ga": [[2.841, 3.522, 6.022], [10.52, 7.262, 7.818], [6.288, 9.417, 6.288], [3.765, 0.344, 0.947], [2.204, 1.842, 3.713], [9.648, 1.443, 4.086], [0.483, 9.385, 5.238], [2.234, 5.013, 2.036], [8.4, 9.157, 3.423]], "In": [[0.989, 10.049, 2.096], [7.422, 7.515, 9.346], [7.441, 3.343, 0.593], [4.886, 5.557, 10.235], [3.65, 9.058, 4.198], [8.374, 0.308, 0.966], [3.108, 8.756, 7.609], [4.933, 5.911, 4.009], [8.208, 7.051, 5.577], [6.126, 0.198, 8.974], [9.571, 2.38, 9.264], [10.27, 4.177, 5.952], [2.068, 6.353, 5.406], [4.723, 1.271, 6.14], [4.32, 2.649, 9.095], [0.837, 2.568, 1.028], [2.517, 7.743, 10.619], [5.664, 8.552, 1.316], [1.149, 1.192, 6.819], [1.824, 4.983, 8.878], [5.139, 6.285, 7.148]], "O": [[6.471, 5.63, 8.68], [0.491, 6.408, 9.51], [6.68, 5.579, 5.335], [6.747, 7.803, 7.206], [10.178, 0.45, 5.594], [1.929, 0.749, 0.642], [10.501, 0.692, 8.375], [5.371, 3.551, 0.185], [9.473, 2.188, 0.766], [1.211, 2.641, 5.234], [4.824, 10.077, 7.413], [10.247, 9.41, 3.518], [7.541, 8.956, 4.989], [0.451, 1.493, 2.917], [0.941, 7.958, 1.422], [2.657, 0.037, 3.243], [9.974, 8.393, 6.28], [8.77, 6.867, 0.276], [3.896, 5.072, 5.86], [3.7, 9.162, 1.054], [6.166, 6.638, 0.728], [8.235, 0.645, 3.152], [7.508, 1.432, 10.087], [4.047, 7.257, 9.002], [3.7, 2.408, 4.694], [10.195, 10.11, 0.494], [1.428, 4.547, 6.869], [7.496, 10.648, 7.258], [4.317, 0.805, 9.927], [5.057, 7.845, 3.221], [1.612, 7.188, 7.241], [5.242, 10.33, 4.854], [0.892, 3.229, 9.673], [7.547, 9.255, 1.818], [1.659, 8.173, 4.312], [9.127, 3.229, 4.43], [8.75, 7.166, 3.394], [5.842, 2.099, 7.781], [0.427, 4.691, 1.591], [2.915, 5.699, 0.452], [5.59, 4.259, 3.024], [9.328, 5.875, 7.044], [6.512, 9.206, 10.101], [6.543, 2.105, 5.064], [1.851, 9.125, 9.242], [3.818, 4.563, 8.663], [0.163, 5.625, 4.43], [5.148, 1.076, 1.998], [8.679, 4.231, 9.825], [3.019, 2.125, 7.345], [2.003, 10.075, 6.212], [2.869, 5.821, 3.491], [8.106, 4.476, 2.193], [4.03, 7.715, 5.9], [2.621, 3.117, 2.187], [8.946, 3.075, 7.313], [9.358, 8.41, 8.81]], "Zn": [[7.751, 6.376, 1.877], [9.814, 4.556, 3.074], [10.001, 5.366, 0.046], [8.031, 4.724, 8.047], [10.099, 8.217, 0.046], [0.133, 7.298, 3.176], [4.643, 2.972, 2.067], [0.911, 10.634, 9.803], [9.259, 9.912, 7.441], [7.073, 3.819, 4.218], [7.565, 1.882, 6.673], [6.273, 0.811, 3.594]]}}, "run_times": ["r²SCAN response to a field in our DFT code, 4 runs (99 to 104 atoms): 25 to 29 s each on one H100."]}